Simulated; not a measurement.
{"formula": "V2WO8", "space_group": "Cm", "property": "point defect", "of": {"defect": "V vacancy", "site": ["V", "2a", 0, 0, 0]}, "method": {"name": "r²SCAN supercell at one k-point, searched from several starting structures in PBEsol, corrected for its size, and set against HSE06's band edges", "program": "VASP 6.6.1, with our DFT code for the band edges and the permittivity, and pydefect 0.10.1 for the correction"}, "notes": ["Each charge's spin was chosen at a k-point that splits degenerate levels, and in PBEsol unless another came close there, so a higher one may be the true one. Only the nearest neighbours are listed, so longer bonds may be left out.", "The remaining notes are on the crystal's structure and ground state.", "The gap in r²SCAN is typically 20 to 30% too narrow, by our tests."], "caution": "Some of these results are doubtful; see the notes after them.", "structure": {"cell": {"a": 18.967, "b": 3.665, "c": 4.107, "beta": 90.12}, "sites": [["V", "2a", 0, 0, 0], ["V", "2a", 0.3792, 0, 0.2066], ["W", "2a", 0.1899, 0, 0.0252], ["O", "2a", 0.0007, 0, 0.6158], ["O", "2a", 0.0908, 0, 0.0978], ["O", "2a", 0.1898, 0, 0.6052], ["O", "2a", 0.2884, 0, 0.1023], ["O", "2a", 0.3777, 0, 0.5907], ["O", "2a", 0.4806, 0, 0.0955], ["O", "2a", 0.6894, 0, 0.1147], ["O", "2a", 0.8981, 0, 0.112]], "relaxed_in": "r²SCAN", "starting_structure": "a calculated one from the Alexandria database"}, "values": {"stable_charges": null, "transition_levels": null, "formation_energy_with_fermi_level_at_valence_band_top_eV": null, "formation_energy_with_fermi_level_in_mid_gap_eV": null}, "ground_state": {"method": "r²SCAN", "program": "our DFT code", "energy_above_hull_meV_per_atom": 25, "magnetic_order": "none"}, "notes_on_the_results": {"notes": ["Charges from +1 to −5 were calculated, in a supercell of 99 atoms whose images lie 11.0 Å apart. There, at one mean-value k-point, away from Γ, VASP relaxed 49 defect structures with PBEsol, and then, with r²SCAN, the best at each charge that the defect held. A relaxation stops, often at its first step in the second functional, once it is predicted to gain under 4 meV more in the first or 8 meV in the second, and that gain is counted. One that runs out of steps may have up to 50 meV left. The size correction (after Kumagai and Oba) uses a static permittivity of 6 to 127 by axis. Of two sites it is on the one that is lowest at a charge of −5, by 0.12 eV in PBEsol. Its other charges were started only there, and on another site its levels may differ.", "The band edges are HSE06's, by our DFT code, 2.7 eV apart. Aligned by the mean electrostatic potential, HSE06's valence-band top lies 0.68 eV below r²SCAN's, and its conduction-band bottom 0.43 eV above r²SCAN's, whose gap is 1.55 eV with the supercell's settings. These values leave out spin–orbit coupling, which hardly changes the ground state's gap. Unless it is said below, a deep level stays put while those edges move, so its depth changes by that edge's shift.", "The defect's levels aren't settled, since at a charge of −3 a run didn't finish or didn't settle.", "The study goes on without counting those runs of the defect, so none of the numbers below is settled. That leaves no calculated state at a charge of −3, though one there may be stable. It may lie far lower, so any formation energy below may be far too high, and any charge beyond those that were calculated is a guess. As the Fermi level rises through the gap, the defect's charge goes from +1 to 0, then −1, then −5. (+1/0) lies 0.85 eV above the valence-band top and 1.81 eV below the conduction-band bottom. (0/−1) lies 0.93 eV above the valence-band top and 1.74 eV below the conduction-band bottom. (−1/−5) isn't settled: at a charge of −3, a state that holds its hole may be missing. The charge of −1 may not be stable at all, since the state at a charge of −3 may lie lower.", "At a charge of −5, one O atom nearby moves 1.1 Å away from the site, and then has 1 V at 1.64 Å, while 2 other O atoms move 0.6 to 0.7 Å away from the site. At a charge of −1, with two unpaired electrons and 96% of the atoms' spin on two O, its 4 nearest O (at first 1.58 to 1.91 Å away) move by up to 0.2 Å outwards and 0.4 Å inwards, and two O have formed a bond of 1.22 Å. At a charge of 0, with one unpaired electron and 88% of the atoms' spin on two O, one O atom nearby moves 1.8 Å, into the empty site, and then has 2 O at 1.31 to 1.43 Å. At a charge of +1, one O atom nearby moves 1.4 Å towards the site, and then has 1 O at 1.29 Å, while one other O atom moves 1.1 Å towards the site.", "Formation energy, not settled: 4.87 eV with the Fermi level in mid-gap (4.42 eV at the valence-band top and 2.48 eV at the conduction-band bottom), under the conditions of growth that favour the defect most, with a chemical potential, counted from the element at 0 K, of −5.92 eV for V, in equilibrium with O₂ gas at 1000 K and 1 bar and solid V₂O₅ from our own calculations. Under the conditions that favour it least, it costs 0.76 eV more. These energies put the crystal 25 meV per atom above its competing phases of other formulas, which is within the functional's error, so it is taken as level with them, which narrows the chemical potentials' range or fixes them.", "At a charge of 0 the defect can capture an electron from the conduction-band bottom, which frees 1.74 eV. Its luminescence isn't settled, since with the atoms held the charge of −1 didn't stay on the defect, so these numbers are only for information. The atoms then move, by 7.2 amu^½ Å in mass-weighted distance, and give 1.61 eV to phonons, so the emission peaks at 0.13 eV. Of that relaxation, 0.16 eV is the correction for the cell's size, mostly for the ions' polarisation beyond it. The motion and its forces are only those within the cell. By the forces that set off that motion, the phonons' mean energy is 13 meV, and so the Huang–Rhys factor is 123. That makes the band 0.34 eV wide at half its height in the cold, and 0.69 eV at 300 K. The two states' parabolas cross 0.00 eV up, which is the classical barrier to capture without light. Any error in HSE06's gap passes into these energies.", "At a charge of 0 at least one starting structure didn't settle, or rearranged the whole cell, and is left out. At a charge of −3 or above, the vacancy's holes can bond the anions around it in many ways. So further starting structures brought those anions together, or moved one towards the empty site. The most promising new structures, if any, were also relaxed in r²SCAN, and count where it finds them clearly lower. A still lower one isn't ruled out. At a charge of −5 the correction for the cell's size is 0.3 eV. It takes the charge as a point, and hasn't been tested here at so high a charge, so what rests on that state is less sure than usual. Not every starting structure settled in the search for a distortion that traps a hole at a charge of −5, so a lower state at a charge of −4 may have been missed.", "These further numbers aren't settled. By r²SCAN's own states, at +1, 0, −1, −2, −4 and −5, (−1/−5) lies 0.26 eV below the conduction-band bottom. At a charge of −4 the search for a trapped hole found one that is bound by 1.00 eV, but its level reached the gap's other edge, where this method can't follow it. The distortion that traps the hole costs 1.12 eV, so that its light would peak at 0.55 eV."], "on_the_method": {"known_error": "This sort of defect wasn't checked systematically, but donors' levels deeper than 0.1 eV were 0.4 eV from measured ones on average, and anion vacancies' 0.6 eV; formation energies were 0.5 eV off for Schottky and Frenkel pairs, nearly all in halides, and a like calculation of neutral oxygen vacancies was 0.8 eV off."}}, "run_times": {"this_property": ["Our DFT code, r²SCAN single point (11 atoms, 60 k-points): 7 s on 4 vCPUs (AMD EPYC).", "Our DFT code, HSE06 single point with band energies (11 atoms, 64 k-points, bands at 5 k-points): 89 s on 16 vCPUs (AMD EPYC).", "Our DFT code, r²SCAN single point with band energies (11 atoms, 189 k-points, bands at 4 k-points): 16 s on 4 vCPUs (AMD EPYC).", "Our DFT code, r²SCAN DFPT Γ-point phonons, permittivity and Born charges with their ground state (11 atoms, 100 k-points, further k-points of its own for the field's response): 35 s on 16 vCPUs (AMD EPYC).", "Our DFT code, r²SCAN DFPT Γ-point phonons with their ground state (11 atoms, 432 k-points): 59 s on 16 vCPUs (AMD EPYC).", "pydefect, finite-size charge corrections, 66 runs: 2 to 11 s each on 4 vCPUs, summing to 4.1 min.", "Its runs, timed or not, include those on the perfect crystal, and any on an element, but not those behind its hull of competing phases."]}}